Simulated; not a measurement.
{"formula": "Na2MoO2F4·H2O", "space_group": "P2_12_12_1", "property": "electric field gradients and quadrupole couplings", "method": {"name": "r²SCAN+rVV10", "program": "dft", "known_error": "In our tests on 74 crystals, 83 quadrupole couplings of various elements lay typically 10% from the measured ones, and within 25% four times in five, though small ones can be far off."}, "notes": ["The gradients are for atoms at rest. Vzz is the tensor's principal value of largest size. A coupling is the size of eQVzz/h, for the isotope's tabulated quadrupole moment Q (Stone, IAEA, INDC(NDS)-0833, 2021). A site's number counts its element's sites in the structure's order.", "Our tests had no ²H. Where water or a CH₃, NH₃ or NH₄ group turns, a measured coupling is an average, and can be far smaller.", "The remaining notes are on the crystal's structure and ground state.", "In a wide-gap oxide of Ti, V, Nb, Ta, Mo or W, the gap in r²SCAN+rVV10 is typically 0 to 15% below the measured edge of absorption, by our tests."], "caution": "Some of these results are doubtful; see the notes after them.", "structure": {"cell": {"a": 5.312, "b": 5.703, "c": 18.575}, "sites": [["Na", "4a", 0.2346, 0.1731, 0.2495], ["Na", "4a", 0.2393, 0.7375, 0.3625], ["Mo", "4a", 0.2324, 0.2635, 0.6326], ["O", "4a", 0.0473, 0.9095, 0.875], ["O", "4a", 0.1398, 0.7174, 0.0491], ["O", "4a", 0.0982, 0.6754, 0.4781], ["H", "4a", 0.0688, 0.2365, 0.0106], ["H", "4a", 0.0842, 0.5083, 0.4867], ["F", "4a", 0.031, 0.4208, 0.3246], ["F", "4a", 0.0813, 0.4745, 0.1744], ["F", "4a", 0.1038, 0.9497, 0.6267], ["F", "4a", 0.1396, 0.2113, 0.7434]], "relaxed_in": "r²SCAN+rVV10", "starting_structure": "a measured one from the Crystallography Open Database"}, "values": {"sites": {"Na1": {"Vzz_1e21_V_per_m2": 0.73, "asymmetry": 0.85, "Vzz_axis": "at 86° to its shortest bond (to F)", "isotope": "23Na", "quadrupole_coupling_size_MHz": 1.84, "highest_NQR_line_MHz": 1.03}, "Na2": {"Vzz_1e21_V_per_m2": -0.5, "asymmetry": 0.99, "isotope": "23Na", "quadrupole_coupling_size_MHz": 1.25, "highest_NQR_line_MHz": 0.722}, "Mo": {"Vzz_1e21_V_per_m2": 11.7, "asymmetry": 0.83, "isotope": "95Mo", "quadrupole_coupling_size_MHz": 6.2, "highest_NQR_line_MHz": 1.69}, "O1": {"Vzz_1e21_V_per_m2": 6.32, "asymmetry": 0.29, "isotope": "17O", "quadrupole_coupling_size_MHz": 3.91, "highest_NQR_line_MHz": 1.15}, "O2": {"Vzz_1e21_V_per_m2": 6.2, "asymmetry": 0.16, "isotope": "17O", "quadrupole_coupling_size_MHz": 3.84, "highest_NQR_line_MHz": 1.15}, "O3": {"Vzz_1e21_V_per_m2": -14.7, "asymmetry": 0.76, "isotope": "17O", "quadrupole_coupling_size_MHz": 9.09, "highest_NQR_line_MHz": 2.5}, "H1": {"Vzz_1e21_V_per_m2": 3.67, "asymmetry": 0.12, "isotope": "2H", "quadrupole_coupling_size_MHz": 0.254, "highest_NQR_line_MHz": 0.198}, "H2": {"Vzz_1e21_V_per_m2": 4.05, "asymmetry": 0.11, "isotope": "2H", "quadrupole_coupling_size_MHz": 0.28, "highest_NQR_line_MHz": 0.218}, "F1": {"Vzz_1e21_V_per_m2": 6.03, "asymmetry": 0.4}, "F2": {"Vzz_1e21_V_per_m2": 9.09, "asymmetry": 0.1}, "F3": {"Vzz_1e21_V_per_m2": 8.99, "asymmetry": 0.17}, "F4": {"Vzz_1e21_V_per_m2": 5.39, "asymmetry": 0.23}}}, "ground_state": {"method": "r²SCAN+rVV10", "program": "dft", "energy_above_hull_meV_per_atom": 2, "magnetic_order": "none"}, "notes_on_the_results": {"notes": ["Where the asymmetry is near 1, Vzz's sign and axis say little.", "The remaining notes are on the crystal's structure and ground state.", "Its volume ends 6% smaller than in the measured structure from which it began. The calculation leaves out thermal and zero-point expansion."]}, "run_times": {"this_property": ["r²SCAN+rVV10 single point with electric field gradients (48 atoms, 64 k-points): 36 s on 16 vCPUs (AMD EPYC)."]}}